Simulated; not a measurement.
{"formula": "Cu2BeSiS4", "space_group": "I-42m", "property": "self-trapping of a carrier as a small polaron", "of": {"carrier": "electron"}, "method": {"name": "r²SCAN supercell at one k-point, searched from several distortions in PBEsol, with the carrier's self-interaction avoided by taking its energy from an orbital of the distorted, neutral cell and its forces from a run with a twentieth of it, and corrected for the cell's size", "program": "VASP 6.6.1, with our DFT code for the permittivities, and pydefect 0.10.1 for the correction", "known_error": "In 34 cases in oxides and halides, of which only three were free holes, it agreed with measurement on whether a carrier traps itself."}, "notes": ["A starting distortion around a single atom was calculated for Si, Cu and Be, and for no other element.", "The remaining notes are on the crystal's structure and ground state.", "r²SCAN puts Cu's and Ag's filled d levels too high, so such a compound's gap is typically 0.6 to 1.1 eV too narrow, and can close."], "caution": "Some of these results are doubtful; see the notes after them.", "values": {"trapping_energy_eV": 0.0}, "structure": {"cell": {"a": 5.005, "c": 10.596}, "sites": [["Cu", "4d", 0, 0.5, 0.25], ["Be", "2a", 0, 0, 0], ["Si", "2b", 0, 0, 0.5], ["S", "8i", 0.2493, 0.2493, 0.1158]], "relaxed_in": "r²SCAN", "starting_structure": "a calculated one, made by putting other elements into a structure from the Materials Project or the Crystallography Open Database and relaxing it with the learned potential PET-OMat"}, "ground_state": {"method": "r²SCAN", "program": "our DFT code", "energy_above_hull_meV_per_atom": 35, "magnetic_order": "none"}, "notes_on_the_results": {"notes": ["The supercell has 48 atoms, and its images lie 9.5 Å apart. In that cell, at one mean-value k-point, away from Γ, VASP relaxed three starting distortions with PBEsol, in which none bound the electron, and then the likeliest of them with r²SCAN. In r²SCAN, at that k-point, the undistorted cell's lowest empty orbital is 30% on Si, 27% on Cu, 26% on Be and 17% on S, counting only what lies within spheres about the atoms, which would miss much of it if it is s-like.", "No self-trapped electron was found. Held on and around one Si (one with 4 S neighbours), it costs 0.05 eV more than a free electron at the conduction-band bottom, and is on the verge of spreading out. So the trapping energy is given as 0, though that cost is within this method's error. A large polaron, wider than the cell, isn't ruled out.", "The remaining notes are on the crystal's structure and ground state.", "The crystal lies 35 meV per atom above another structure of this formula, one from our own calculations in space group I-4."]}, "run_times": {"this_property": ["Our DFT code, r²SCAN single point (8 atoms, 75 k-points): 7 s on 4 vCPUs (AMD EPYC).", "Our DFT code, r²SCAN DFPT Γ-point phonons, permittivity and Born charges with their ground state (8 atoms, 128 k-points, further k-points of its own for the field's response): 20 s on 16 vCPUs (AMD EPYC).", "pydefect, finite-size charge corrections, 2 runs: 3 to 4 s each on 4 vCPUs (AMD EPYC)."]}}